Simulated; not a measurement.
{"formula": "Pr6Fe13Pb", "space_group": "I4/mcm", "property": "magnetic ground state among collinear orders", "method": {"name": "r²SCAN", "program": "our DFT code", "known_error": "On metals of V to Ni other than oxides and halides in our tests, it told rightly whether a magnet has a net moment or is an antiferromagnet in 82 of 96, made strong magnets' net moments 14% too large on average, and gave moments to 13 of 22 that have no magnetic order. Its competing phases and elements may have used any of our builds. Put on one zero, their energies agreed within 0.13 meV per atom in nine of ten, but about one magnetic run in fifty ended in another state."}, "notes": ["The moments are spins alone, and a site's is that within a sphere whose radius is about 0.4 of its atom's shortest bond.", "A label such as Pr1 counts that element's sites, in the structure's order.", "Pr is calculated as trivalent, with its 4f electrons held in the core, so their moment and levels are left out. Its PAW file is pslibrary's, regenerated with an added f projector that was set by agreement with VASP.", "r²SCAN puts the magnetic metals Cr, Fe and Co too low in energy beside many of their compounds, so one that has been made can seem unstable, most of all where that element is among its competing phases.", "Plain r²SCAN's moments in the antiferromagnetic metals that we tested were about right where the measured ones are large, but 1 to 2 μB too high where those are about 2 μB or less. Plain r²SCAN also gives moments, small or large, to many metals that have no magnetic order.", "It has no run with spin–orbit coupling, since our DFT code can't add it with our PAW files that hold 4f electrons in the core, and we run VASP with it for magnetic cells of at most 48 atoms, where this one has 80."], "caution": "Some of these results are doubtful; see the notes after them.", "structure": {"cell": {"a": 8.154, "c": 23.987}, "sites": [["Pr", "8f", 0, 0, 0.1048], ["Pr", "16l", 0.1627, 0.6627, 0.1857], ["Fe", "4d", 0, 0.5, 0], ["Fe", "16k", 0.067, 0.2092, 0], ["Fe", "16l", 0.1115, 0.6115, 0.4091], ["Fe", "16l", 0.1784, 0.6784, 0.0568], ["Pb", "4a", 0, 0, 0.25]], "relaxed_in": "r²SCAN", "starting_structure": "a measured one from the Crystallography Open Database"}, "values": {"magnetic_order_without_4f_moments": "antiferromagnetic", "kind_of_order_is_decided_in_this_method": true, "net_moment_without_4f_moments_μB_per_formula_unit": 0.0, "site_moments_without_4f_moments_μB": {"Pr1": [0.37, -0.37], "Pr2": [0.34, -0.34], "Fe1": [2.5, -2.5], "Fe2": [2.77, -2.77], "Fe3": [2.91, -2.91], "Fe4": [2.75, -2.75]}, "list_of_orders": [{"order": "the ground state's order (spins opposed in none of the Fe1–Fe2 pairs at 2.43 Å, none of the Fe2–Fe4 pairs at 2.49 Å, none of the Fe1–Fe3 pairs at 2.53 Å and all of the Fe3–Fe3 pairs at 7.92 Å)", "energy_meV_per_magnetic_atom": -4.6}, {"order": "parallel spins", "energy_meV_per_magnetic_atom": 0}, {"order": "spins opposed in none of the Fe1–Fe2 pairs at 2.43 Å, all of the Fe2–Fe4 pairs at 2.49 Å, none of the Fe1–Fe3 pairs at 2.53 Å and none of the Fe3–Fe3 pairs at 7.92 Å", "energy_meV_per_magnetic_atom": 168}, {"order": "spins opposed in all of the Fe1–Fe2 pairs at 2.43 Å, none of the Fe2–Fe4 pairs at 2.49 Å, none of the Fe1–Fe3 pairs at 2.53 Å and none of the Fe3–Fe3 pairs at 7.92 Å", "energy_meV_per_magnetic_atom": 249}]}, "ground_state": {"method": "r²SCAN", "program": "our DFT code", "energy_above_hull_meV_per_atom": 26}, "notes_on_the_results": {"notes": ["By their coarse meshes of k-points, the list's energies can be several meV off.", "Spins are parallel out to 7.77 Å, and opposed in all of the Fe3–Fe3 pairs at 7.85 Å and in none of the Fe4–Fe4 pairs at 7.90 Å.", "This is the lowest state found from 33 collinear starts. The list's distances and energies, per Fe, are from rougher runs with fewer k-points, on the structure relaxed from parallel spins. With the two compared states relaxed and with the full k-points, this state lies 4.9 meV per Fe below parallel spins. The list leaves out further states, from +172 up."]}}